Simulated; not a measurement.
{"reaction": "BH2(iBu) → BH3 + Me2C=CH2", "what": "β-Hydride elimination from iBu in isobutylborane, in the gas", "ligands": {"iBu": "isobutyl"}, "about": "Each species is calculated as one uncharged molecule in vacuum, in its lowest form found, whatever its form in a real solid, liquid or vapour. Molecules are chosen to fill series, and some have never been made.", "series": ["β-Hydride elimination from iBu in MH2(iBu), in the gas", "β-Hydride elimination from X in BH2X, in the gas", "β-Hydride elimination from iBu in B(iBu)Z2, in the gas"], "method": {"program": "The DFT code, in Gaussian basis sets, with all electrons and scalar relativity (X2C).", "structures": "Shapes, conformers and spins were searched with the learned potential OrbMol-v2. The lowest few of each spin were then relaxed in PBE0-D3(BJ), which also gave the harmonic vibrations. That used x2c-TZVPPall on C and H, and the energies' basis on other atoms.", "energies": "Single points on those structures, each with a search for lower electronic states, in x2c-TZVPPall (quadruple zeta from K on) with added diffuse functions, and with no counterpoise correction. Open shells are unrestricted, and so is a singlet where that lowers it. Each species has the spin that is lowest in ωB97M-V, which is the main method. ωB97M(2) is a double hybrid.", "CCSD(T)": "On restricted Hartree–Fock orbitals, in x2c-TZVPPall, plus MP2's change on going to x2c-QZVPPall with added diffuse functions. Hf to Hg instead have cc-pwCVTZ-PP and cc-pwCVQZ-PP, with core potentials. The valence is correlated, with any shells just under it, and the rest is frozen. It isn't extrapolated to a complete basis.", "thermal_terms": "An ideal gas at 1 bar, of rigid rotors with PBE0-D3(BJ)'s unscaled harmonic vibrations. The entropy of modes under about 100 cm⁻¹ is damped by Grimme's formula. Only one conformer counts, so entropies and free energies of floppy molecules are rough. All the methods share these terms, and the spin–orbit shift.", "charges_and_bond_orders": "Intrinsic charges and spin populations come from the DFT code's own form of intrinsic atomic orbitals, and bond orders are Wiberg–Mayer indices in similar orbitals.", "spin_orbit_coupling": "Only degenerate radicals' first-order lowering is counted, from their PBE0 orbitals, or for a free atom from the DFT code's built-in PBE atom."}, "check_against_measurements": "This kind of step is unchecked, as the check had no such case. On 16 measured enthalpies of reductive elimination (of H2, CH4, SiH4 or a halogen, mostly from groups 13 and 14), ωB97M-V is off by a mean of 11 kJ/mol (3.7%), and passes the marks that were set beforehand.", "check_of_the_search": "Of 139 random reactions that were searched again, with 2.5 times the effort and other random starts, 0 of 263 species and 2 of 32 saddles came out over 4 kJ/mol lower. The largest fall in a barrier was 41 kJ/mol (13%). The reaction enthalpies moved by a mean of 0.1 kJ/mol (0.04%). That leaves out 1 whose repeat hadn't ended.", "products_less_reactants": {"enthalpy_at_298_K_kJ_per_mol": {"ωB97M-V": 123.1, "PBE0-D3(BJ)": 134.2, "r²SCAN-D4": 126.1, "ωB97M(2)": 122.6, "CCSD(T)": 117.3}, "agreement": "The 5 values agree on its sign. They span 17 kJ/mol, or 14% of ωB97M-V's.", "its_parts_kJ_per_mol": {"ωB97M-V electronic energy": 137.2, "spin–orbit shift": 0.0, "PBE0-D3(BJ) zero-point energy": -18.8, "heating to 298 K": 4.8}, "PBE0-D3(BJ)_entropy_at_298_K_J_per_mol_K": 136, "ωB97M-V_Gibbs_energy_at_1_bar_kJ_per_mol": {"298 K": 83, "500 K": 55, "700 K": 27}, "D3(BJ)_dispersion's_part_of_PBE0's_value_kJ_per_mol": 7.3}, "barrier": {"path": "One step, in the reactant's spin, in which a hydrogen moves from the ligand's β carbon to the centre, through a four-membered ring. No other mechanism was searched, and one may be faster.", "search": "It's the lowest found in 16 tries with the learned potential OrbMol-v2, refined in ωB97M-V. Only the potential's own saddle, which lies close by, was followed downhill to both sides.", "check_against_measurements": "A check on 9 measured activation energies (of β-hydride elimination from alkyls of B, Al and Ga, and of the decay of SiH4, Si2H6 and GeH4) missed its marks, as only 5 gave a saddle in PBE0. With ωB97M-V added for such saddles, 9 of the same cases give one, and ωB97M-V is off by a mean of 10 kJ/mol (6.3%), and most on Si2H6, whose saddle lies under its products. Its changes between like molecules are 83% off, and too few are clear for a verdict.", "notes": ["PBE0-D3(BJ) gave no saddle here that could be followed down to both sides, so for this barrier the structures and vibrations of the saddle and the reactants are ωB97M-V's.", "In enthalpy the saddle lies below the separate products, so parting those takes more than this barrier."], "from_the_separate_reactants_to_the_saddle_without_tunnelling": {"enthalpy_at_298_K_kJ_per_mol": {"ωB97M-V": 59.5, "PBE0-D3(BJ)": 50.3, "r²SCAN-D4": 44.1, "ωB97M(2)": 62.8, "CCSD(T)": 66.1}, "agreement": "The 5 values agree on its sign. They span 22 kJ/mol, or 37% of ωB97M-V's.", "its_parts_kJ_per_mol": {"ωB97M-V electronic energy": 65.2, "spin–orbit shift": 0.0, "ωB97M-V zero-point energy": -3.7, "heating to 298 K": -2.0}, "ωB97M-V_entropy_at_298_K_J_per_mol_K": -22, "ωB97M-V_Gibbs_energy_at_1_bar_kJ_per_mol": {"298 K": 66, "500 K": 70, "700 K": 75}, "D3(BJ)_dispersion's_part_of_PBE0's_value_kJ_per_mol": -1.4}, "saddle_in_ωB97M-V_with_PBE0's_charges_and_orders": {"imaginary_wavenumber_cm⁻¹": 160, "breaking": [{"bond": "C–H", "length_Å": 1.864, "order": 0.11}, {"bond": "B–C", "length_Å": 1.783, "order": 0.6}], "forming": [{"bond": "B–H", "length_Å": 1.218, "order": 0.79}], "moving_hydrogen's_intrinsic_charge_e": 0.09, "centre's_intrinsic_charge_e": -0.41, "atoms_Å": "B 0.000 0.000 0.000; H 0.939 -0.283 -0.683; H -0.460 1.102 0.030; C -1.977 -0.966 1.758; C -1.085 -1.424 0.639; C -0.267 -2.660 0.886; C -1.323 -0.998 -0.656; H -2.383 0.023 1.554; H -2.808 -1.668 1.850; H -1.444 -0.941 2.707; H 0.301 -0.286 1.145; H 0.470 -2.804 0.098; H -0.935 -3.523 0.895; H 0.245 -2.614 1.845; H -2.164 -0.353 -0.861; H -0.937 -1.569 -1.487"}}, "rates": {"method": "Transition-state theory for this one path, with no tunnelling or recrossing. It's capped where the step or its reverse would outrun the collisions of hard spheres 5 Å across. It's the forward rate alone, in the high-pressure limit, so a small molecule at a reactor's pressure can be far slower, and a surface far faster. The rates aren't checked against measurements, and an error of 10 kJ/mol changes one 8-fold at 300 °C. The methods share their entropies, whose error can be tenfold too, and isn't in the spread.", "200 °C": {"log10_of_the_rate_per_s": {"ωB97M-V": 3.6, "PBE0-D3(BJ)": 2.4, "r²SCAN-D4": 3.3, "ωB97M(2)": 3.7, "CCSD(T)": 4.3}, "spread_across_methods_in_powers_of_ten": 1.9, "in_ωB97M-V": {"set_by": "the products' parting", "ΔH_kJ_per_mol": 123, "log10_of_the_prefactor_of_exp(−ΔH/RT)_per_s": 17.2}}, "300 °C": {"log10_of_the_rate_per_s": {"ωB97M-V": 5.9, "PBE0-D3(BJ)": 4.9, "r²SCAN-D4": 5.7, "ωB97M(2)": 6.0, "CCSD(T)": 5.9}, "spread_across_methods_in_powers_of_ten": 1.0, "in_ωB97M-V": {"set_by": "the products' parting", "ΔH_kJ_per_mol": 122, "log10_of_the_prefactor_of_exp(−ΔH/RT)_per_s": 17.1}}, "400 °C": {"log10_of_the_rate_per_s": {"ωB97M-V": 7.4, "PBE0-D3(BJ)": 6.7, "r²SCAN-D4": 7.4, "ωB97M(2)": 7.1, "CCSD(T)": 6.9}, "spread_across_methods_in_powers_of_ten": 0.7, "in_ωB97M-V": {"set_by": "the saddle", "ΔH_kJ_per_mol": 57, "log10_of_the_prefactor_of_exp(−ΔH/RT)_per_s": 11.8}}}, "species": [{"species": "BH2(iBu)", "name": "isobutylborane", "formula": "C4H11B", "spin": "singlet", "starts_relaxed": {"by the learned potential": 32, "by DFT, until clearly higher": 2}, "in_PBE0-D3(BJ)": {"bonds_to_the_centre": [{"ligand": "H", "count": 2, "distances_Å": {"B–H": 1.198}, "bond_order": 0.98, "relaxed_force_constant_N_per_m": 368, "ligand's_intrinsic_charge_e": 0.02}, {"ligand": "iBu", "count": 1, "distances_Å": {"B–C": 1.548}, "bond_order": 1.08, "relaxed_force_constant_N_per_m": 384, "ligand's_intrinsic_charge_e": -0.09}], "angles_degrees": {"C–B–H": [120, 121], "H–B–H": [118]}, "centre's_charge_e": {"intrinsic": 0.06, "Bader": 1.93}, "dipole_moment_D": 0.67, "highest_filled_level_eV": -8.66, "orbital_gap_eV": 7.43, "zero_point_energy_kJ_per_mol": 370.7, "entropy_at_298_K_J_per_mol_K": 342, "strongest_harmonic_infrared_bands_[cm⁻¹,km/mol]": [[2561, 115], [2637, 146], [3032, 42], [3106, 64], [3116, 68]], "atoms_Å": "B 0.000 0.000 0.000; H -0.255 0.485 -1.065; H 0.516 0.694 0.831; C -1.324 -1.449 2.515; C -0.185 -2.024 1.686; C -0.194 -3.544 1.736; C -0.258 -1.505 0.254; H -1.301 -0.356 2.517; H -2.291 -1.762 2.109; H -1.274 -1.786 3.553; H 0.758 -1.672 2.121; H 0.641 -3.966 1.172; H -1.119 -3.937 1.302; H -0.127 -3.912 2.762; H -1.179 -1.845 -0.238; H 0.538 -1.972 -0.359"}}, {"species": "BH3", "name": "borane", "formula": "H3B", "spin": "singlet", "starts_relaxed": {"by the learned potential": 16, "by DFT, until clearly higher": 3}, "in_PBE0-D3(BJ)": {"bonds_to_the_centre": [{"ligand": "H", "count": 3, "distances_Å": {"B–H": 1.193}, "bond_order": 1.0, "relaxed_force_constant_N_per_m": 381, "ligand's_intrinsic_charge_e": 0.03}], "angles_degrees": {"H–B–H": [120]}, "centre's_charge_e": {"intrinsic": -0.08, "Bader": 1.89}, "dipole_moment_D": 0.0, "highest_filled_level_eV": -9.92, "orbital_gap_eV": 7.94, "zero_point_energy_kJ_per_mol": 68.6, "entropy_at_298_K_J_per_mol_K": 188, "strongest_harmonic_infrared_bands_[cm⁻¹,km/mol]": [[1148, 78], [1192, 23], [2695, 246]], "atoms_Å": "B 0.000 0.000 0.000; H 0.316 -0.720 -0.897; H -0.012 1.182 -0.160; H -0.305 -0.462 1.056"}}, {"species": "Me2C=CH2", "name": "isobutene", "formula": "C4H8", "smiles": "C=C(C)C", "spin": "singlet"}], "run_times": ["search over shapes, conformers and spins, with the learned potential OrbMol-v2, 3 runs (4 to 16 atoms): 13 to 81 s each on 4 vCPUs (AMD EPYC, Intel Xeon).", "PBE0-D3(BJ) relaxations and vibrations, in the DFT code, 3 runs (4 to 16 atoms): 7 to 109 s each on 4 vCPUs (AMD EPYC).", "single points in four functionals, with PBE0's charges and bond orders, in the DFT code, 5 runs (4 to 16 atoms): 12 to 106 s each on 4 vCPUs (AMD EPYC).", "CCSD(T) in a triple-zeta basis, and MP2 in a quadruple-zeta one, in the DFT code, 3 runs (16 atoms): 43 to 53 s each on 16 vCPUs (AMD EPYC).", "CCSD(T) in a triple-zeta basis, and MP2 in a quadruple-zeta one, in the DFT code (4 atoms): 3 s on 4 vCPUs (AMD EPYC).", "CCSD(T) in a triple-zeta basis, and MP2 in a quadruple-zeta one, in the DFT code (12 atoms): 16 s on 8 vCPUs (AMD EPYC).", "search for the saddle point, with the learned potential OrbMol-v2 (16 atoms): 143 s on 4 vCPUs (AMD EPYC).", "PBE0-D3(BJ) saddle search and vibrations, in the DFT code (16 atoms): 63 s on 4 vCPUs (AMD EPYC).", "ωB97M-V saddle search, relaxations and vibrations, in the DFT code (16 atoms): 197 s on 8 vCPUs (AMD EPYC)."]}